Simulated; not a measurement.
{"formula": "SrGaAlTe4", "space_group": "P4/nbm", "property": "electric field gradients and quadrupole couplings", "method": {"name": "r²SCAN+rVV10", "program": "dft", "known_error": "In our tests on 74 crystals, 83 quadrupole couplings of various elements lay typically 10% from the measured ones, and within 25% four times in five, though small ones can be far off."}, "notes": ["The gradients are for atoms at rest. Vzz is the tensor's principal value of largest size. A coupling is the size of eQVzz/h, for the isotope's tabulated quadrupole moment Q (Stone, IAEA, INDC(NDS)-0833, 2021).", "Spin–orbit coupling is left out, which can move the gradients at and beside Te. In our tests it moved some heavy elements' by next to nothing, and Bi's in Bi₂Se₃ by over half.", "The remaining notes are on the crystal's structure and ground state.", "Without spin–orbit coupling, a narrow gap in r²SCAN+rVV10 of a compound of Sb, Te, Hg or Tl can be too wide as well as too narrow.", "With spin–orbit coupling a gap in r²SCAN+rVV10 is usually too narrow, so it needn't be nearer the real one than the gap without."], "structure": {"origin_choice": 2, "cell": {"a": 8.263, "c": 6.711}, "sites": [["Sr", "2a", 0.25, 0.25, 0], ["Ga", "2c", 0.75, 0.25, 0], ["Al", "2d", 0.75, 0.25, 0.5], ["Te", "8m", 0.076, 0.924, 0.2503]], "relaxed_in": "r²SCAN+rVV10", "starting_structure": "a calculated one, made by putting other elements into a structure from the Materials Project or the Crystallography Open Database and relaxing it with the learned potential PET-OMat"}, "values": {"sites": {"Sr": {"Vzz_1e21_V_per_m2": 1.67, "asymmetry": 0.0, "isotope": "87Sr", "quadrupole_coupling_size_MHz": 12.3, "highest_NQR_line_MHz": 2.06}, "Ga": {"Vzz_1e21_V_per_m2": -0.51, "asymmetry": 0.0, "isotope": "69Ga", "quadrupole_coupling_size_MHz": 2.1, "highest_NQR_line_MHz": 1.05}, "Al": {"Vzz_1e21_V_per_m2": -0.26, "asymmetry": 0.0, "Vzz_axis": "along c", "isotope": "27Al", "quadrupole_coupling_size_MHz": 0.935, "highest_NQR_line_MHz": 0.281}, "Te": {"Vzz_1e21_V_per_m2": -30.4, "asymmetry": 0.6}}}, "ground_state": {"method": "r²SCAN+rVV10", "program": "dft", "energy_above_hull_meV_per_atom": 1, "magnetic_order": "none"}, "notes_on_the_results": {"notes": ["By Löwdin's projections, Al's p orbital along the axis of Vzz holds 0.57 electrons, and the two across it 0.60 each on average. These counts move charge from anions to cations, so they compare only between sites with like neighbours, and to about 0.03 electron. In our tests an imbalance of under 0.2 electron followed the gradient poorly."]}, "run_times": {"this_property": ["r²SCAN+rVV10 single point with electric field gradients (14 atoms, 96 k-points): 23 s on 4 vCPUs (AMD EPYC).", "r²SCAN+rVV10 single point (14 atoms, 96 k-points): 36 s on 4 vCPUs (AMD EPYC).", "Together these used 3.9 vCPU-minutes."]}}